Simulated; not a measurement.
{"formula": "ScAuSn", "space_group": "F-43m", "property": "point defect", "of": {"defect": "interstitial Sn"}, "method": {"name": "r²SCAN supercell at one k-point, searched from several starting structures in PBEsol, corrected for its size, and set against HSE06's band edges", "program": "VASP 6.6.1, with our DFT code for the band edges and the permittivity, and pydefect 0.10.1 for the correction", "known_error": "This sort of defect wasn't checked systematically, but donors' levels deeper than 0.1 eV were 0.4 eV from measured ones on average, and anion vacancies' 0.6 eV; formation energies were 0.5 eV off for Schottky and Frenkel pairs, nearly all in halides, and a like calculation of neutral oxygen vacancies was 0.8 eV off."}, "notes": ["Each charge's spin was chosen at a k-point that splits degenerate levels, and in PBEsol unless another came close there, so a higher one may be the true one. Only its likeliest places were calculated, so a lower one may have been missed. Only the nearest neighbours are listed, so longer bonds may be left out.", "The remaining notes are on the crystal's structure and ground state.", "In an intermetallic compound, boride, carbide or silicide of a transition metal, the gap in r²SCAN can be too wide as well as too narrow.", "With spin–orbit coupling a gap in r²SCAN is usually too narrow, so it needn't be nearer the real one than the gap without."], "caution": "Some of these results are doubtful; see the notes after them.", "structure": {"cell": {"a": 6.464}, "sites": [["Sc", "4a", 0, 0, 0], ["Au", "4c", 0.25, 0.25, 0.25], ["Sn", "4b", 0.5, 0.5, 0.5]], "relaxed_in": "r²SCAN", "starting_structure": "a measured one from the Crystallography Open Database"}, "values": {"host_band_gap_eV": 0.31, "stable_charges": [2, 1, 0], "further_charges_may_be_stable": true, "transition_levels": [{"charges": "+2/+1", "above_valence_band_eV": 0.13, "below_conduction_band_eV": 0.18}, {"charges": "+1/0", "above_valence_band_eV": null, "below_conduction_band_eV": null}], "formation_energy_with_fermi_level_at_valence_band_top_eV": {"+2": 3.24, "+1": 3.37, "0": null}, "formation_energy_with_fermi_level_in_mid_gap_eV": 3.52, "growth_for_these_energies": {"favours_the_defect": "most", "chemical_potentials_from_elements_at_0_K_eV": {"Sn": 0.0}, "in_equilibrium_with": ["elemental Sn"]}, "opposite_growth": {"chemical_potentials_from_elements_at_0_K_eV": {"Sn": -0.84}, "in_equilibrium_with": ["solid ScAu from the Materials Project"], "adds_to_formation_energy_eV": 0.84}, "unpaired_electrons": {"+2": 0, "+1": 1}}, "ground_state": {"method": "r²SCAN", "program": "our DFT code", "energy_above_hull_meV_per_atom": 0, "magnetic_order": "none"}, "notes_on_the_results": {"notes": ["Charges from +4 to 0 were calculated, in a supercell of 48 atoms whose images lie 11.2 Å apart. There, at one mean-value k-point, away from Γ, VASP relaxed 15 defect structures with PBEsol, and then, with r²SCAN, the best at each charge that the defect held. A relaxation stops, often at its first step in the second functional, once it is predicted to gain under 4 meV more in the first or 8 meV in the second, and that gain is counted. One that runs out of steps may have up to 50 meV left. The size correction (after Kumagai and Oba) uses a static permittivity of 19.9.", "Aligned by the mean electrostatic potential, HSE06's valence-band top lies 0.01 eV below r²SCAN's, and its conduction-band bottom 0.07 eV above r²SCAN's, whose gap is 0.23 eV with the supercell's settings. These values leave out spin–orbit coupling, which narrows the ground state's gap by 0.14 eV. Unless it is said below, a deep level stays put while those edges move, so its depth changes by that edge's shift.", "The level (+1/0) isn't given: a further electron may well be held like the one before it, but this method can't show how deeply. It isn't known whether the defect can turn negative. At a charge of +1 the electron has a wide orbital made of the band's own states, so that electron's energy is counted from the conduction-band bottom, and moves with it from r²SCAN to HSE06.", "At a charge of +2, it has 4 Sc at 2.89 Å, 4 Sn at 2.96 Å and 6 Au at 3.21 to 3.27 Å. At a charge of +1, with one unpaired electron and 44% of the atoms' spin on one Sn and four Sc, it has 4 Sc at 2.87 Å, 4 Sn at 2.95 Å and 6 Au at 3.24 to 3.28 Å.", "That near the valence-band top, and at so high a charge, (+2/+1) may not lie in the gap at all, given the error of the correction for the cell's size.", "These further numbers aren't settled. A state at a charge of 0 isn't counted, since some of the charge is in a band. If it is counted, then by r²SCAN's own states, at +2, +1 and 0, (+1/0) lies 0.03 eV below the conduction-band bottom. A carrier in a wide orbital is counted from its band edge there, and moves with it from r²SCAN to HSE06. The energy of so spread an electron depends on the cell. At its one k-point, the perfect crystal's lowest empty level lies 0.07 eV above the conduction-band bottom.", "These numbers aren't settled, and are only for information. With the Fermi level at the valence-band top, the formation energy came out at 3.66 eV or less at a charge of 0. A bound isn't a run's energy, but that of the next charge with a weakly bound carrier added."]}, "run_times": {"this_property": ["Our DFT code, r²SCAN single point (3 atoms, 5×5×5 k-mesh): 7 s on 4 vCPUs (AMD EPYC).", "Our DFT code, HSE06 single point with band energies (3 atoms, 6×6×6 k-mesh, bands at 1 k-point): 11 s on 16 vCPUs (AMD EPYC).", "Our DFT code, r²SCAN single point with band energies (3 atoms, 7×7×7 k-mesh, bands at 4 k-points): 8 s on 4 vCPUs (AMD EPYC).", "Our DFT code, r²SCAN DFPT Γ-point phonons, permittivity and Born charges with their ground state (3 atoms, 7×7×7 k-mesh, further k-points of its own for the field's response): 19 s on 4 vCPUs (AMD EPYC).", "pydefect, finite-size charge corrections, 12 runs: 2 to 3 s each on 4 vCPUs (AMD EPYC), summing to 25 s.", "Its runs, timed or not, include those on the perfect crystal, and any on an element, but not those behind its hull of competing phases."]}}